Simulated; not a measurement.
{"formula": "Rb3ZnSn4", "space_group": "Pmmn", "property": "electric field gradients and quadrupole couplings", "method": {"name": "r²SCAN", "program": "dft", "known_error": "In our tests on 74 crystals, 83 quadrupole couplings of various elements lay typically 10% from the measured ones, and within 25% four times in five, though small ones can be far off."}, "notes": ["The gradients are for atoms at rest. Vzz is the tensor's principal value of largest size. A coupling is the size of eQVzz/h, for the isotope's tabulated quadrupole moment Q (Stone, IAEA, INDC(NDS)-0833, 2021). A site's number counts its element's sites in the structure's order.", "Spin–orbit coupling is left out, which can move the gradients at and beside Sn. In our tests it moved some heavy elements' by next to nothing, and Bi's in Bi₂Se₃ by over half."], "caution": "Some of these results are doubtful; see the notes after them.", "structure": {"origin_choice": 2, "cell": {"a": 7.219, "b": 13.531, "c": 6.36}, "sites": [["Rb", "2a", 0.25, 0.25, 0.05], ["Rb", "4e", 0.25, 0.0107, 0.6673], ["Zn", "2b", 0.25, 0.75, 0.8098], ["Sn", "4e", 0.25, 0.6339, 0.1632], ["Sn", "4f", 0.5262, 0.25, 0.5354]], "relaxed_in": "r²SCAN", "starting_structure": "a calculated one from the Alexandria database"}, "values": {"sites": {"Rb1": {"Vzz_1e21_V_per_m2": 6.15, "asymmetry": 0.21, "isotope": "87Rb", "quadrupole_coupling_size_MHz": 19.8, "highest_NQR_line_MHz": 9.99}, "Rb2": {"Vzz_1e21_V_per_m2": -3.68, "asymmetry": 0.23, "isotope": "87Rb", "quadrupole_coupling_size_MHz": 11.9, "highest_NQR_line_MHz": 5.99}, "Zn": {"Vzz_1e21_V_per_m2": -6.33, "asymmetry": 0.16, "Vzz_axis": "along c", "isotope": "67Zn", "quadrupole_coupling_size_MHz": 18.7, "highest_NQR_line_MHz": 5.58}, "Sn1": {"Vzz_1e21_V_per_m2": -8.86, "asymmetry": 0.82}, "Sn2": {"Vzz_1e21_V_per_m2": 9.4, "asymmetry": 0.53}}}, "ground_state": {"method": "r²SCAN", "program": "dft", "energy_above_hull_meV_per_atom": 31, "magnetic_order": "none"}, "notes_on_the_results": {"notes": ["At Rb1, Rb2, Sn1 and Sn2, a coarser mesh of k-points may change the gradient by up to a quarter, or by 0.04 × 10²¹ V/m² where it is small.", "Where the asymmetry is near 1, Vzz's sign and axis say little."]}, "run_times": {"this_property": ["r²SCAN single point with electric field gradients, 2 runs (16 atoms): 18 s (150 k-points) and 32 s (320 k-points) on 16 vCPUs (Intel Xeon)."]}}